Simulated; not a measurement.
{"title": "First ligand exchange, on α-cristobalite SiO₂(101) with 4.9 single silanols per nm²: CoCp(CO)₂ binds at O–H and loses Cp as CpH", "sort": "first ligand exchange", "process": "Steps of this sort occur in a precursor's half-cycle of atomic layer deposition. These molecules and this surface are one of many combinations that were calculated for comparison, and need not be a working process.", "equation": "O–H* + CoCp(CO)₂ → O–Co(CO)₂* + CpH", "notation": "A star marks what is bound to the surface. Cp is cyclopentadienyl and CO is carbonyl.", "surface": "α-cristobalite SiO₂(101) with 4.9 single silanols per nm²", "molecules": ["CoCp(CO)₂, dicarbonyl(cyclopentadienyl)cobalt", "CpH, cyclopentadiene"], "series": [{"series": "on several surfaces: CoCp(CO)₂ binds at X–H and loses Cp as CpH", "what_changes": "the surface", "here": "α-cristobalite SiO₂(101) with 4.9 single silanols per nm²"}, {"series": "on α-cristobalite SiO₂(101) with 4.9 single silanols per nm²: a precursor of Co binds at O–H and loses Cp as CpH", "what_changes": "the rest of the precursor", "here": "CoCp(CO)₂"}], "method": {"slab": "The slab was cut from the bulk crystal, with two sheets of tetrahedra. Its lowest layers are held at the bulk's places, and their cut bonds are capped with H. Its top was annealed with the learned potential PET-MAD-S 1.6, and r²SCAN+rVV10 then chose among several forms. The cell has r²SCAN+rVV10's own lattice constants. For this record DFT relaxed all but the 40 held atoms of the slab's 112 (Si₃₂H₁₆O₆₄), in a periodic cell of 12.86 by 12.86 Å at 99° (1.63 nm²) that is 25 Å high.", "dft": "Plane-wave PAW DFT in our DFT code, with a cutoff of 540 eV (around which the plane waves fade out), the Γ point alone, Gaussian smearing of 0.01 eV and a dipole correction. Each gas is one molecule in a box, at the same cutoff. Structures were converged on r²SCAN+rVV10's own forces, to 0.03 eV/Å unless a doubt says otherwise, by our optimiser, in which a learned potential only chooses the next point. Each energy is then a single point with a search for lower electronic states, magnetic ones included. The values in HSE06-D3(BJ), rev-vdW-DF2, RPBE and ωB97M-V are such single points on r²SCAN+rVV10's structures, and not those methods' own minima or saddles. RPBE has no dispersion term, so can put a state that dispersion binds, as it does a large adsorbed molecule, far too high.", "search": "Paths were searched with the potential PET-MAD (PET-MAD-S 1.6, learned from r²SCAN without spin), with D3(BJ) added. From 16 choices of reacting atoms it relaxed 219 poses with the bonds half made, tried to climb from 32 of them to saddles, and drove the bonds from 20 other starts, and found 49 paths, repeats included. The choices were of these sorts: at an OH bonded to one Si, with that group's own hydrogen; at an OH bonded to one Si, with the proton of a neighbour, an OH bonded to one Si; at an OH bonded to one Si, with that group's own hydrogen, from a start that also touches an OH bonded to one Si. A second learned potential made 182 further searches for saddles and relaxed 200 poses of the adsorbed gas. The path that is given began as the second potential's proposal. 10 of the lowest paths were then tried in DFT. The record gives one that runs downhill from the gas if there is one, and otherwise the lowest, preferring those without side reactions. Each saddle has a negative curvature in DFT, and was followed down on both sides. A lower path, or another reaction altogether, may exist. Any barrier between the gas and the path's start wasn't searched for in DFT.", "zero_point_terms": "They are harmonic, from the vibrations of 17 atoms at and around the reacting bonds, with all the others held. Each is for r²SCAN+rVV10's own states, and needn't suit a method whose value is between others. None is given for a value whose free molecule isn't wholly among those atoms.", "warnings": "The optimiser's points go through the program's interface for dynamics, which can warn of a trajectory's energy whenever the search jumps to an unrelated structure. A real change of electronic state at a given structure shows against its single point, and is then listed as a doubt."}, "known_errors": ["This sort of step missed our check against measurements. Against 4 measured apparent activation energies, of silanes with silica's OH and of water with Al–CH₃, with zero-point terms added, r²SCAN+rVV10 was off by 0.27 eV on average (31% of their mean size), and too low in 2. On the same structures the error was 0.26 eV (30%) in HSE06-D3(BJ), 0.28 eV (33%) in rev-vdW-DF2, 0.48 eV (56%) in RPBE. Of 5 differences over 0.3 eV between those cases, r²SCAN+rVV10 had the right sign in 3, and was off by 0.45 eV (55%) on average. One reference was measured in supercritical CO₂, and one is our slope through two measured rates. No barrier of a metal precursor, or on a nitride, was checked. As a rough test of energies, one molecule's ligand exchanges in r²SCAN+rVV10 released this share of a whole cycle's measured heat, which includes the film's condensation: 72% for Al₂O₃.", "In 97 random steps of this kind, searched with one potential, a second search with twice the tries found a path more than 0.1 eV lower, or one with no barrier, in 16, where barriers averaged 0.9 eV. Three slower ones hadn't ended, and neither search can find a mechanism that wasn't among its routes.", "On our structures, mostly of non-metals, VASP's single points repeated 133 of r²SCAN+rVV10's barriers to 0.008 eV on average (1% of their mean size), and 159 reaction energies to 0.012 eV (1%). A finer k-mesh moved such values by under 0.01 eV on average (under 1%), and by 0.17 eV at most.", "Energies are electronic ones, extrapolated to no smearing, with no zero-point, thermal or entropy terms and no spin–orbit coupling. They hold for this slab and coverage, and the slab's size wasn't varied for this case."], "doubts": ["Some of these results are doubtful; see the notes after them."], "reacting_bonds": {"site_and_mechanism": "at an OH bonded to one Si, with that group's own hydrogen, from a start that also touches an OH bonded to one Si (as the search began, since a pair that it drew together doesn't meet on the path)", "bonds_to_form": ["H102–C114", "Co113–O98"], "bonds_to_break": ["O98–H102"], "pairs_that_the_search_drew_together": ["Co113–O106"], "bonds_free_to_break_or_stay": ["Co113–C114", "Co113–C115", "Co113–C116", "Co113–C117", "Co113–C118"]}, "outcome": "One saddle was found on the path. The path's largest rise is from the adsorbed complex to the products apart.", "values": [{"quantity": "barrier", "definition": "The energy of the saddle less that of the adsorbed complex. The path itself starts 0.09 eV above the latter, and no barrier between those two was calculated.", "eV": {"r²SCAN+rVV10": 1.88, "HSE06-D3(BJ)": 1.99, "rev-vdW-DF2": 1.79, "RPBE": 2.14, "ωB97M-V": 1.84}, "agreement": "The slab's 4 methods with dispersion span 0.20 eV, or 11% of r²SCAN+rVV10's value.", "zero_point_term_to_add_eV": {"r²SCAN+rVV10": -0.08}}, {"quantity": "saddle's energy from the gas", "definition": "The energy of the saddle less that of the reactants apart. It's negative where the saddle lies below the gas's level.", "eV": {"r²SCAN+rVV10": 1.1, "HSE06-D3(BJ)": 1.19, "rev-vdW-DF2": 1.1, "RPBE": 2.18, "ωB97M-V": 1.09}, "agreement": "The slab's 4 methods with dispersion agree on the sign, and span 0.10 eV, or 9% of r²SCAN+rVV10's value. RPBE, without dispersion, has the same sign as r²SCAN+rVV10."}, {"quantity": "reverse barrier", "definition": "The energy of the saddle less that of the path's end.", "eV": {"r²SCAN+rVV10": 0.75, "HSE06-D3(BJ)": 0.6, "rev-vdW-DF2": 0.64, "RPBE": 0.63, "ωB97M-V": 0.61}, "agreement": "The slab's 4 methods with dispersion span 0.15 eV, or 20% of r²SCAN+rVV10's value.", "zero_point_term_to_add_eV": {"r²SCAN+rVV10": -0.1}}, {"quantity": "largest rise", "definition": "Each method's own largest rise from one state to a later one, between the reactants and the products, among the states that it calculated. In r²SCAN+rVV10 it's from the adsorbed complex to the products apart.", "eV": {"r²SCAN+rVV10": 2.2, "HSE06-D3(BJ)": 1.99, "rev-vdW-DF2": 2.7, "RPBE": 2.18, "ωB97M-V": 1.84}, "agreement": "The slab's 4 methods with dispersion span 0.86 eV, or 39% of r²SCAN+rVV10's value.", "zero_point_term_to_add_eV": {"r²SCAN+rVV10": -0.1}}, {"quantity": "adsorption energy", "definition": "The energy of the adsorbed complex less that of the reactants apart. It's negative where the gas binds, before it reacts. Only places near the reacting sites were searched.", "eV": {"r²SCAN+rVV10": -0.78, "HSE06-D3(BJ)": -0.81, "rev-vdW-DF2": -0.69, "RPBE": 0.04, "ωB97M-V": -0.74}, "agreement": "The slab's 4 methods with dispersion agree on the sign, and span 0.12 eV, or 15% of r²SCAN+rVV10's value. RPBE, without dispersion, has the opposite sign to r²SCAN+rVV10."}, {"quantity": "reaction energy", "definition": "The energy of the products apart less that of the reactants apart. It's negative where the step releases energy. The surface after was relaxed from this path's end, and may not be in its lowest form.", "eV": {"r²SCAN+rVV10": 1.43, "HSE06-D3(BJ)": 0.96, "rev-vdW-DF2": 2.01, "RPBE": 1.91, "ωB97M-V": 0.84}, "agreement": "The slab's 4 methods with dispersion agree on the sign, and span 1.17 eV, or 82% of r²SCAN+rVV10's value. RPBE, without dispersion, has the same sign as r²SCAN+rVV10."}, {"quantity": "reaction energy to the lowest product found", "definition": "The same equation's energy, to the lowest product of a separate search over sites and conformers, which a learned potential proposed and DFT relaxed. No path to that product was calculated. This case's series take this value. Its route or site, before it relaxed: at an OH bonded to one Si, with that group's own hydrogen, from a start that also touches an OH bonded to one Si. In it O98 is bonded to Si74 and Co113; O105 is bonded to H109, Si81 and Co113; Co113 is bonded to C126, C124, O98 and O105.", "eV": {"r²SCAN+rVV10": 0.96, "HSE06-D3(BJ)": 0.52, "rev-vdW-DF2": 1.55, "RPBE": 1.45, "ωB97M-V": 0.4}, "agreement": "The slab's 4 methods with dispersion agree on the sign, and span 1.15 eV, or 120% of r²SCAN+rVV10's value. RPBE, without dispersion, has the same sign as r²SCAN+rVV10."}, {"quantity": "reaction energy before anything leaves", "definition": "The energy of the path's end less that of the reactants apart.", "eV": {"r²SCAN+rVV10": 0.35, "HSE06-D3(BJ)": 0.59, "rev-vdW-DF2": 0.46, "RPBE": 1.55, "ωB97M-V": 0.49}, "agreement": "The slab's 4 methods with dispersion agree on the sign, and span 0.24 eV, or 69% of r²SCAN+rVV10's value. RPBE, without dispersion, has the same sign as r²SCAN+rVV10."}, {"quantity": "desorption energy of what leaves", "definition": "The energy of the products apart less that of the path's end. It includes the surface's relaxation afterwards, and no barrier to it was searched for.", "eV": {"r²SCAN+rVV10": 1.07, "HSE06-D3(BJ)": 0.37, "rev-vdW-DF2": 1.56, "RPBE": 0.36, "ωB97M-V": 0.35}, "agreement": "The slab's 4 methods with dispersion agree on the sign, and span 1.21 eV, or 113% of r²SCAN+rVV10's value. RPBE, without dispersion, has the same sign as r²SCAN+rVV10.", "zero_point_term_to_add_eV": {"r²SCAN+rVV10": -0.12}}], "rate_constants": {"about": "log₁₀ of rates in s⁻¹ over one saddle at one site, by harmonic transition-state theory. Each takes its method's energies, and r²SCAN+rVV10's quantum vibrations of the atoms that the zero-point terms cover, with those under 50 cm⁻¹ raised to that. The spread is that of the methods with dispersion. It isn't the whole error, since tunnelling, other paths, anharmonic motion and the other atoms' entropy are left out. None is given where a barrier is too low for the theory, or from a molecule that the method binds by under 3kT. They haven't been checked against measurements, and aren't rates of growth or etching.", "tables": [{"of": "From the adsorbed complex over the saddle. The molecule can desorb instead, so this doesn't rank gases by how readily they react. The products lie above this saddle, so the whole step can be far slower.", "rates": [{"celsius": 100, "log10_per_second": {"r²SCAN+rVV10": -11.9, "HSE06-D3(BJ)": -13.5, "rev-vdW-DF2": -10.7, "RPBE": null, "ωB97M-V": -11.3}, "spread_in_decades": 2.8}, {"celsius": 200, "log10_per_second": {"r²SCAN+rVV10": -6.8, "HSE06-D3(BJ)": -8.0, "rev-vdW-DF2": -5.8, "RPBE": null, "ωB97M-V": -6.3}, "spread_in_decades": 2.2}, {"celsius": 300, "log10_per_second": {"r²SCAN+rVV10": -3.5, "HSE06-D3(BJ)": -4.5, "rev-vdW-DF2": -2.6, "RPBE": null, "ωB97M-V": -3.1}, "spread_in_decades": 1.9}, {"celsius": 400, "log10_per_second": {"r²SCAN+rVV10": -1.1, "HSE06-D3(BJ)": -2.0, "rev-vdW-DF2": -0.4, "RPBE": null, "ωB97M-V": -0.8}, "spread_in_decades": 1.6}]}, {"of": "Backwards from the path's end over the saddle. The molecule can desorb instead, so this doesn't rank gases by how readily they react.", "rates": [{"celsius": 100, "log10_per_second": {"r²SCAN+rVV10": 4.1, "HSE06-D3(BJ)": 6.1, "rev-vdW-DF2": 5.5, "RPBE": 5.6, "ωB97M-V": 6.0}, "spread_in_decades": 2.0}, {"celsius": 200, "log10_per_second": {"r²SCAN+rVV10": 6.0, "HSE06-D3(BJ)": 7.6, "rev-vdW-DF2": 7.1, "RPBE": 7.2, "ωB97M-V": 7.5}, "spread_in_decades": 1.6}, {"celsius": 300, "log10_per_second": {"r²SCAN+rVV10": 7.2, "HSE06-D3(BJ)": 8.6, "rev-vdW-DF2": 8.2, "RPBE": 8.2, "ωB97M-V": 8.5}, "spread_in_decades": 1.4}, {"celsius": 400, "log10_per_second": {"r²SCAN+rVV10": 8.1, "HSE06-D3(BJ)": 9.2, "rev-vdW-DF2": 8.9, "RPBE": 9.0, "ωB97M-V": 9.2}, "spread_in_decades": 1.1}]}]}, "states": {"about": "All of these are r²SCAN+rVV10's, unless a key names another method. An atom's number is its place in the cell, and a bonded neighbour is any atom within about 1.3 times the sum of the covalent radii, which at a saddle can be a mere contact. Energies count from the surface before the step, with any arriving gas far away. An imaginary wavenumber is from DFT's curvature along a direction that the optimiser's model gave, so its size is a lower limit. Stiff vibrations are the harmonic ones above 1300 cm⁻¹, of the atoms around the reacting bonds alone. Atoms' moments are Hirshfeld's. A slab's gap and edges are those of the whole thin slab at its k-points, surface states and underside included, so they aren't the material's own. Where a molecule has no bound empty level, its LUMO is a state of its box. The dipole is the whole cell's, and is positive where its positive end is on top.", "in_order": [{"state": "the surface before the step", "is": "a minimum", "lengths_Å": {"O98–H102": 0.97}, "stiff_vibrations_per_cm": [3730, 3804], "bonded_neighbours_Å": {"O98": "H102 0.97, Si74 1.63", "H102": "O98 0.97", "O106": "H110 0.96, Si82 1.63"}, "bader_charges_e": {"O98": -1.46, "H102": 0.62, "O106": -1.45}, "gap_eV": {"r²SCAN+rVV10": 6.72, "HSE06-D3(BJ)": 7.77}, "band_edges_from_the_vacuum_eV": {"r²SCAN+rVV10": {"highest_filled": -8.31, "lowest_empty": -1.59}, "HSE06-D3(BJ)": {"highest_filled": -9.17, "lowest_empty": -1.4}}, "dipole_e_Å": -0.08}, {"state": "the arriving gas", "is": "a molecule of CoC₇H₅O₂", "lengths_Å": {"Co113–C114": 2.09, "Co113–C115": 2.05, "Co113–C116": 2.09, "Co113–C117": 2.09, "Co113–C118": 2.06}, "bonded_neighbours_Å": {"Co113": "C124 1.71, C126 1.71, C115 2.05, C118 2.06, C117 2.09, C114 2.09, C116 2.09", "C114": "H119 1.08, C118 1.42, C115 1.42, Co113 2.09", "C115": "H120 1.08, C114 1.42, C116 1.44, Co113 2.05", "C116": "H121 1.08, C117 1.40, C115 1.44, Co113 2.09", "C117": "H122 1.08, C116 1.40, C118 1.44, Co113 2.09", "C118": "H123 1.08, C114 1.42, C117 1.44, Co113 2.06"}, "bader_charges_e": {"Co113": 0.68, "C114": -0.09, "C115": -0.12, "C116": -0.1, "C117": -0.1, "C118": -0.12}, "homo_lumo_gap_eV": {"r²SCAN+rVV10": 3.02, "HSE06-D3(BJ)": 4.43}}, {"state": "the adsorbed complex", "is": "a minimum off the path, the lowest that was found with the gas whole, which may lie at another site", "energy_eV": -0.78, "lengths_Å": {"Co113–C114": 2.09, "Co113–C115": 2.09, "Co113–C116": 2.06, "Co113–C117": 2.09, "Co113–C118": 2.06, "Co113–H102": 2.32, "O127–H104": 2.0}, "bonded_neighbours_Å": {"H102": "O98 0.98", "H104": "O100 0.96", "Co113": "C126 1.71, C124 1.72, C118 2.06, C116 2.06, C114 2.09, C117 2.09, C115 2.09", "C114": "H119 1.08, C115 1.41, C118 1.44, Co113 2.09", "C115": "H120 1.08, C114 1.41, C116 1.44, Co113 2.09", "C116": "H121 1.08, C117 1.42, C115 1.44, Co113 2.06", "C117": "H122 1.08, C116 1.42, C118 1.42, Co113 2.09", "C118": "H123 1.08, C117 1.42, C114 1.44, Co113 2.06", "O127": "C126 1.15"}, "bader_charges_e": {"H102": 0.59, "H104": 0.64, "Co113": 0.65, "C114": -0.1, "C115": -0.1, "C116": -0.12, "C117": -0.09, "C118": -0.12, "O127": -1.21, "sum over the atoms from the gas": 0.07}, "gap_eV": {"r²SCAN+rVV10": 3.09, "HSE06-D3(BJ)": 4.45}, "dipole_e_Å": 0.28}, {"state": "the path's start", "is": "a minimum", "energy_eV": -0.68, "lengths_Å": {"H102–C114": 2.72, "Co113–O98": 3.34, "O98–H102": 0.98, "Co113–O106": 5.85, "Co113–C114": 2.09, "Co113–C115": 2.06, "Co113–C116": 2.09, "Co113–C117": 2.09, "Co113–C118": 2.06}}, {"state": "the saddle", "is": "a saddle", "energy_eV": 1.1, "lengths_Å": {"H102–C114": 1.19, "Co113–O98": 2.96, "O98–H102": 1.96, "Co113–O106": 5.28, "Co113–C114": 2.11, "Co113–C115": 2.08, "Co113–C116": 2.1, "Co113–C117": 2.09, "Co113–C118": 2.06}, "angles_deg": {"O98–H102–C114": 148, "Co113–C114–H102": 63, "H102–O98–Co113": 39, "C114–Co113–O98": 72, "C115–Co113–O98": 81, "C116–Co113–O98": 119, "C117–Co113–O98": 140, "C118–Co113–O98": 107}, "imaginary_wavenumber_per_cm": 80, "bonded_neighbours_Å": {"O98": "Si74 1.59", "H102": "C114 1.19", "O106": "H110 0.98, Si82 1.63", "Co113": "C126 1.74, C124 1.76, C118 2.06, C115 2.08, C117 2.09, C116 2.10, C114 2.11", "C114": "H119 1.10, H102 1.19, C115 1.48, C118 1.48, Co113 2.11", "C115": "H120 1.08, C116 1.40, C114 1.48, Co113 2.08", "C116": "H121 1.08, C115 1.40, C117 1.43, Co113 2.10", "C117": "H122 1.08, C118 1.41, C116 1.43, Co113 2.09", "C118": "H123 1.08, C117 1.41, C114 1.48, Co113 2.06"}, "bader_charges_e": {"O98": -1.56, "H102": 0.15, "O106": -1.48, "Co113": 0.76, "C114": -0.12, "C115": -0.11, "C116": -0.07, "C117": -0.07, "C118": -0.11}, "gap_eV": {"r²SCAN+rVV10": 2.69, "HSE06-D3(BJ)": 4.05}, "dipole_e_Å": 1.1}, {"state": "the path's end", "is": "a minimum", "energy_eV": 0.35, "lengths_Å": {"H102–C114": 1.08, "Co113–O98": 2.01, "O98–H102": 2.54, "Co113–O106": 4.57, "Co113–C114": 2.57, "Co113–C115": 2.11, "Co113–C116": 2.04, "Co113–C117": 2.02, "Co113–C118": 2.08}, "bonded_neighbours_Å": {"O98": "Si74 1.59, Co113 2.01", "H102": "C114 1.08", "O106": "H110 0.97, Si82 1.63", "Co113": "C126 1.76, C124 1.78, C117 2.02, C116 2.04, C118 2.08, C115 2.11, O98 2.01", "C114": "H102 1.08, H119 1.10, C118 1.50, C115 1.51", "C115": "H120 1.08, C116 1.41, C114 1.51, Co113 2.11", "C116": "H121 1.08, C115 1.41, C117 1.42, Co113 2.04", "C117": "H122 1.08, C116 1.42, C118 1.42, Co113 2.02", "C118": "H123 1.08, C117 1.42, C114 1.50, Co113 2.08"}, "bader_charges_e": {"O98": -1.5, "H102": 0.07, "O106": -1.45, "Co113": 0.89, "C114": 0.09, "C115": -0.11, "C116": -0.09, "C117": -0.09, "C118": -0.12}, "gap_eV": {"r²SCAN+rVV10": 2.82, "HSE06-D3(BJ)": 4.16}, "dipole_e_Å": 0.78}, {"state": "the surface after the step", "is": "a minimum", "lengths_Å": {"Co113–O98": 1.83, "Co113–O106": 3.45}, "stiff_vibrations_per_cm": [3788], "bonded_neighbours_Å": {"O98": "Si74 1.60, Co113 1.83", "O106": "H110 0.96, Si82 1.63", "Co113": "C124 1.82, C126 1.83, O98 1.83"}, "bader_charges_e": {"O98": -1.5, "O106": -1.45, "Co113": 1.02}, "moments_muB": {"cell": 2.0, "Co113": 1.86}, "gap_eV": {"r²SCAN+rVV10": 2.54, "HSE06-D3(BJ)": 4.4}, "band_edges_from_the_vacuum_eV": {"r²SCAN+rVV10": {"highest_filled": -6.5, "lowest_empty": -3.95}, "HSE06-D3(BJ)": {"highest_filled": -7.14, "lowest_empty": -2.75}}, "dipole_e_Å": -0.03}, {"state": "the leaving gas", "is": "a molecule of C₅H₆", "lengths_Å": {"H102–C114": 1.1}, "bonded_neighbours_Å": {"H102": "C114 1.10", "C114": "H119 1.10, H102 1.10, C118 1.50, C115 1.50", "C115": "H120 1.08, C116 1.35, C114 1.50", "C116": "H121 1.08, C115 1.35, C117 1.46", "C117": "H122 1.08, C118 1.35, C116 1.46", "C118": "H123 1.08, C117 1.35, C114 1.50"}, "bader_charges_e": {"H102": 0.03, "C114": 0.02, "C115": -0.05, "C116": -0.04, "C117": -0.04, "C118": -0.05}, "homo_lumo_gap_eV": {"r²SCAN+rVV10": 4.15, "HSE06-D3(BJ)": 5.0}}]}, "structures": {"about": "Positions in Å of the reacting groups and the atoms that hold them, with the vacuum along +z. The slab is periodic in its plane, so two bonded atoms may be printed a cell apart. The minima and saddles are r²SCAN+rVV10's.", "the path's start": "Si74 1.24 10.63 12.38; Si82 1.31 15.45 12.75; O98 1.50 11.32 13.83; H102 1.23 10.77 14.60; O106 0.96 14.73 14.17; H110 1.37 13.88 14.35; Co113 0.72 9.32 16.39; C114 2.69 8.86 15.86; C115 2.64 9.67 17.03; C116 1.92 8.97 18.05; C117 1.49 7.74 17.51; C118 1.94 7.69 16.14; H119 3.21 9.07 14.94; H120 3.09 10.65 17.14; H121 1.72 9.33 19.05; H122 0.90 6.99 18.01; H123 1.75 6.89 15.45; C124 0.02 10.88 16.61; O125 -0.46 11.92 16.75; C126 -0.66 8.68 15.58; O127 -1.59 8.22 15.09", "the saddle": "Si74 1.27 10.79 12.43; Si82 1.27 15.39 12.72; O98 1.63 11.49 13.81; H102 2.20 9.83 14.67; O106 1.00 14.54 14.09; H110 1.26 13.60 14.06; Co113 0.80 9.59 15.91; C114 2.85 9.30 15.52; C115 2.63 10.17 16.69; C116 1.92 9.48 17.69; C117 1.63 8.17 17.20; C118 2.16 8.05 15.90; H119 3.80 9.26 14.98; H120 2.95 11.20 16.74; H121 1.61 9.88 18.64; H122 1.06 7.41 17.72; H123 2.06 7.19 15.25; C124 -0.01 11.15 15.83; O125 -0.57 12.14 15.83; C126 -0.60 8.75 15.32; O127 -1.54 8.17 15.02", "the path's end": "Si74 1.25 10.66 12.50; Si82 1.30 15.46 12.73; O98 1.53 11.24 13.96; H102 3.48 9.81 14.74; O106 0.99 14.68 14.13; H110 1.35 13.78 14.20; Co113 0.75 10.35 15.59; C114 3.18 9.55 15.75; C115 2.59 10.68 16.56; C116 1.60 10.18 17.43; C117 1.19 8.92 16.93; C118 1.96 8.67 15.75; H119 4.06 9.08 16.23; H120 3.04 11.66 16.65; H121 1.17 10.70 18.28; H122 0.43 8.28 17.35; H123 1.84 7.79 15.14; C124 -0.22 11.80 15.94; O125 -0.82 12.74 16.16; C126 -0.60 9.37 15.04; O127 -1.40 8.57 14.83"}, "notes_on_the_results": {"doubts": ["The total spin changes between the path's end and the products apart. The crossing between the spin states wasn't calculated, and may lie higher or slow the step."]}, "run_times": ["search for the step's paths with the learned potential PET-MAD and D3(BJ) (127 atoms): 7,735 s on 16 vCPUs (AMD EPYC).", "first guesses at the step's saddles with the learned potential PET-MAD and D3(BJ) (127 atoms): 591 s on 16 vCPUs (AMD EPYC).", "searches for saddles and their ends with a learned potential, and not DFT, 3 runs (127 atoms): 37 to 305 s each on one shared H100.", "turning groups about their bonds, with no energies: 4 s on 4 vCPUs (AMD EPYC).", "relaxations with a learned potential, and not DFT, 2 runs (116 to 127 atoms): 52 to 54 s each on one shared H100.", "checks of the proposed structures with the learned potential PET-MAD and D3(BJ), 2 runs (127 atoms): 244 to 333 s each on 8 vCPUs (AMD EPYC).", "r²SCAN+rVV10 relaxation in our DFT code, with the learned potential PET-MAD choosing the steps, 21 runs (112 to 127 atoms): 32 to 1,338 s each on 16 vCPUs (AMD EPYC, Intel Xeon).", "r²SCAN+rVV10 single point in our DFT code, with a search for lower electronic states, 19 runs (112 to 127 atoms): 43 to 258 s each on 16 vCPUs (AMD EPYC, AMD EPYC 9755, Intel Xeon, Intel Xeon 6975P-C).", "r²SCAN+rVV10 relaxation of a molecule in our DFT code, with the learned potential PET-MAD choosing the steps, 4 runs (11 to 15 atoms): 26 to 126 s each on 8 vCPUs (AMD EPYC).", "r²SCAN+rVV10 single point of a molecule in our DFT code, with a search for lower electronic states, 3 runs (11 to 15 atoms): 37 to 55 s each on 8 vCPUs (AMD EPYC).", "r²SCAN+rVV10 search for saddles and their ends in our DFT code, with the learned potential PET-MAD choosing the steps (127 atoms): 1,918 s on 16 vCPUs (AMD EPYC).", "search for the lowest product with the learned potential PET-MAD and D3(BJ) (127 atoms): 498 s on 16 vCPUs (Intel Xeon).", "rev-vdW-DF2 single point in our DFT code, with a search for lower electronic states, 2 runs (112 to 116 atoms): 30 to 92 s each on 16 vCPUs (AMD EPYC).", "RPBE single point in our DFT code, with a search for lower electronic states, 2 runs (112 to 116 atoms): 18 to 139 s each on 16 vCPUs (AMD EPYC, Intel Xeon).", "HSE06-D3(BJ) single point in our DFT code, with a search for lower electronic states (116 atoms): 26 s on one H100.", "ωB97M-V single point in our DFT code, with a search for lower electronic states (116 atoms): 55 s on one H100.", "rev-vdW-DF2 single point of a molecule in our DFT code, with a search for lower electronic states, 2 runs (11 to 15 atoms): 25 to 26 s each on 8 vCPUs (AMD EPYC).", "RPBE single point of a molecule in our DFT code, with a search for lower electronic states, 2 runs (11 to 15 atoms): 18 to 24 s each on 8 vCPUs (AMD EPYC).", "HSE06-D3(BJ) single point of a molecule in our DFT code, with a search for lower electronic states (15 atoms): 13 s on one H100.", "ωB97M-V single point of a molecule in our DFT code, with a search for lower electronic states (15 atoms): 35 s on one H100.", "HSE06-D3(BJ) single point of a molecule in our DFT code, with a search for lower electronic states (11 atoms): 32 s on 8 vCPUs (AMD EPYC).", "ωB97M-V single point of a molecule in our DFT code, with a search for lower electronic states (11 atoms): 89 s on 8 vCPUs (AMD EPYC).", "HSE06-D3(BJ) single point in our DFT code, with a search for lower electronic states (112 atoms): 16 s on one H200.", "ωB97M-V single point in our DFT code, with a search for lower electronic states (112 atoms): 26 s on one H200.", "rev-vdW-DF2 single points on 4 structures in our DFT code, with a search for lower electronic states (127 atoms): 392 s on 16 vCPUs (Intel Xeon).", "RPBE single points on 4 structures in our DFT code, with a search for lower electronic states (127 atoms): 754 s on 16 vCPUs (Intel Xeon).", "HSE06-D3(BJ) single points on 4 structures in our DFT code, with a search for lower electronic states (127 atoms): 97 s on one H100.", "ωB97M-V single points on 4 structures in our DFT code, with a search for lower electronic states (127 atoms): 197 s on one H100.", "r²SCAN+rVV10 force constants by finite differences in our DFT code, 5 runs (112 to 127 atoms): 271 to 2,252 s each on 16 vCPUs (AMD EPYC, Intel Xeon).", "r²SCAN+rVV10 force constants by finite differences in our DFT code, 2 runs (11 to 15 atoms): 421 to 741 s each on 8 vCPUs (AMD EPYC, Intel Xeon)."]}